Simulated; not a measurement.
{"formula": "Ca2Ni9O13", "space_group": "C2/m", "property": "magnetic ground state among collinear orders", "method": {"name": "r²SCAN+U (U = 2.4 eV on Ni)", "program": "dft", "known_error": "On oxides and halides with a U in our tests, it told rightly whether a magnet has a net moment or is an antiferromagnet in 158 of 184, missed measured ordered moments by 0.3 μB on average, and gave an order to 10 of 11 that really have none. Its competing phases and elements may have used one too. Put on one zero, their energies agreed within 0.13 meV per atom in nine of ten, but about one magnetic run in fifty ended in another state."}, "notes": ["The moments are spins alone, and a site's is that within a sphere whose radius is about 0.4 of its atom's shortest bond.", "A label such as Ni1 counts that element's sites, in the structure's order.", "The polarisation is averaged over about 0.1 eV."], "caution": "Some of these results are doubtful; see the notes after them.", "structure": {"cell": {"a": 9.73, "b": 3.001, "c": 16.265, "beta": 99.33}, "sites": [["Ca", "4i", 0.2769, 0, 0.2681], ["Ni", "2a", 0, 0, 0], ["Ni", "4i", 0.1486, 0, 0.5387], ["Ni", "4i", 0.2532, 0, 0.9218], ["Ni", "4i", 0.4445, 0, 0.621], ["Ni", "4i", 0.5012, 0, 0.8395], ["O", "2d", 0, 0.5, 0.5], ["O", "4i", 0.0816, 0, 0.6409], ["O", "4i", 0.1204, 0, 0.115], ["O", "4i", 0.1264, 0, 0.8201], ["O", "4i", 0.2053, 0, 0.4284], ["O", "4i", 0.3702, 0, 0.0359], ["O", "4i", 0.395, 0, 0.7292]], "relaxed_in": "r²SCAN+U (U = 2.4 eV on Ni)", "starting_structure": "a calculated one from the Materials Project"}, "values": {"magnetic_order": "ferrimagnetic", "kind_of_order_is_decided_in_this_method": true, "net_moment_μB_per_formula_unit": 10.0, "magnetisation_T": 0.5, "site_moments_μB": {"Ni1": -1.66, "Ni2": 1.4, "Ni3": 1.45, "Ni4": 1.44, "Ni5": 1.44, "O1": 0.04, "O3": -0.07, "O6": -0.03, "O7": -0.1}, "spin_polarisation_at_fermi_level_percent": 99, "whole_band_gap_of_the_insulating_spin_eV": 2.37, "list_of_orders": [{"order": "the ground state's order (spins opposed in none of the Ni2–Ni2 pairs at 2.92 Å, all of the Ni1–Ni3 pairs at 2.94 Å, none of the Ni2–Ni4 pairs at 2.98 Å, none of the Ni4–Ni5 pairs at 3.50 Å, none of the Ni3–Ni5 pairs at 4.21 Å and all of the Ni1–Ni3 pairs at 4.22 Å)", "energy_meV_per_magnetic_atom": -8.8}, {"order": "spins opposed in half of the Ni2–Ni2 pairs at 2.92 Å, half of the Ni1–Ni3 pairs at 2.94 Å, 2/3 of the Ni2–Ni4 pairs at 2.98 Å, none of the Ni4–Ni5 pairs at 3.50 Å, none of the Ni3–Ni5 pairs at 4.21 Å and all of the Ni1–Ni3 pairs at 4.22 Å", "energy_meV_per_magnetic_atom": -0.4}, {"order": "parallel spins", "energy_meV_per_magnetic_atom": 0}, {"order": "spins opposed in half of the Ni2–Ni2 pairs at 2.92 Å, half of the Ni1–Ni3 pairs at 2.94 Å, 1/3 of the Ni2–Ni4 pairs at 2.98 Å, none of the Ni4–Ni5 pairs at 3.50 Å, all of the Ni3–Ni5 pairs at 4.21 Å and all of the Ni1–Ni3 pairs at 4.22 Å", "energy_meV_per_magnetic_atom": 37}]}, "ground_state": {"method": "r²SCAN+U", "program": "dft", "energy_above_hull_meV_per_atom": 53}, "notes_on_the_results": {"notes": ["By their coarse meshes of k-points, the list's energies can be several meV off.", "Spins are parallel out to 2.92 Å, and opposed in all of the Ni1–Ni3 pairs at 2.94 Å and in none of the Ni3–Ni5 pairs at 2.94 Å. The pairs that O bridges at over 140° are Ni–O–Ni at 4.21 Å (173 to 180°), 1/4 opposed; and Ni–O–Ni at 4.25 Å (180°), all parallel.", "This is the lowest state found from 50 collinear starts. The list's distances and energies, per Ni, are from rougher runs with fewer k-points, on the structure relaxed from parallel spins. With the two compared states relaxed and with the full k-points, this state lies 9.8 meV per Ni below parallel spins. The list leaves out further states, from +3.5 up.", "The electrons with a U may settle in several states, and this is the lowest that a search found in this cell.", "It is a half-metal, with its gap in the minority spin.", "The crystal comes out as a metal with its U, which suits insulators: a U favours moments, and an order of charges or orbitals that would open a gap can be missed."]}}